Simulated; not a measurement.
{"fragment": "MoHCp", "formula": "MoC5H6", "abbreviations": {"Cp": "cyclopentadienyl, C5H5"}, "face": "β-Mo₂N(001)", "about": "Part of a network of reactions for the thermal atomic layer deposition of Mo2N on itself. The slab was cut from the crystal at rev-vdW-DF2's lattice (a = 4.244, c = 7.987 Å), and is 10.3 Å thick, with its lowest 67% of atoms held and Mo and N outermost. In rev-vdW-DF2 it had the lowest surface energy of 12 endings with the film's own formula, of 8 low-index faces that aren't polar, each in its smallest cell. In rev-vdW-DF2's tests of this slab with Cl, CO and an adatom, a finer k-mesh than the energies' moved an energy of adsorption by up to 0.03 eV (1.3%), a wider cell (where the site was the same) by 0.01 eV (0.4%), and more held layers by 0.01 eV (0.6%), where the percentages are of those energies' mean size. In rev-vdW-DF2 3.5% of the bulk crystal's phonon modes are imaginary, down to 125i cm⁻¹, so it may distort, though this slab didn't. By that functional's static energies this ending would take up more N wherever the film is stable, so a lone fragment here binds to a face that would probably be partly covered. Vibrations are taken on a rigid slab, so by the reduced mass the stretch of a bond to one of its N, other than H's, can be a quarter or more too low. The film is taken to be this form of the crystal, though it may grow in another, or be amorphous.", "method": "Plane-wave PAW DFT. rev-vdW-DF2 made the structures and vibrations, from starts that learned potentials proposed, and r²SCAN+rVV10, optB88-vdW and RPBE are single points on those structures. optB88-vdW is close kin to rev-vdW-DF2, so their agreement shows little, and RPBE has no dispersion, so it binds large fragments too weakly. A star marks what is adsorbed. Each fragment is alone in its cell on a clean face, where a film that grows is crowded and rough. Energies are electronic, with no zero-point energy unless they say so. The slab is Mo72N36, with its lowest 72 atoms held, in a cell of 1.08 nm² by 27.5 Å, with a dipole correction. Its k-mesh is 2×2 shifted for structures and 3×3 shifted for energies, which are extrapolated from a Gaussian smearing of 0.2 eV. Each energy had a search for lower electronic states. rev-vdW-DF2's also tested for a magnet, and the other methods have spin only where it found one. Free molecules and solids were relaxed in rev-vdW-DF2 too, in cells and meshes of their own, and each method has one cutoff for them and the slab. Atoms count as bonded within 1.22 times the sum of their covalent radii plus 0.1 Å, and hollows of different stacking aren't told apart. Wavenumbers are with the slab held still, so by the reduced mass the stretch of a bond to one of its atoms is too low, by up to about half where that atom is much the lighter.", "search": "The learned potential PET-MAD relaxed 112 starts, which were made by docking it at random sites. It then tried 96 changes to the lowest. Another learned potential relaxed 144 more starts. DFT relaxed 2 of the proposed structures.", "known_errors": ["Against 9 binding energies of H, O and small molecules on Ru, Rh and Ir, derived from measurements, the mean absolute error was 0.33 eV (29% of the mean size) in rev-vdW-DF2, 0.49 (43%) in r²SCAN+rVV10, 0.33 (29%) in optB88-vdW and 0.29 (25%) in RPBE. In rev-vdW-DF2, all of them were too strong. RPBE's error is mostly that of NH₃ and two alkanes, which it binds too weakly or not at all. In rev-vdW-DF2, 7 differences between them of over 0.2 eV (0.61 on average) were 25% off, and 100% had the right sign. So rev-vdW-DF2 missed our pass mark (0.2 eV and 25%, with differences under 50% off and 85% right in sign). Trends between faces are barely tested. No measured case had a halogen, a precursor or a large ligand, or was on Mo or a compound.", "In all 26 whole reactions that were checked against tabulated enthalpies (of metal halides, carbonyls and RuO₄), all four methods put the way from the gaseous precursor to the film too far uphill, by a mean 1.6 to 1.9 eV a molecule (47% to 57% of the mean size). Their spread doesn't show this error, and how it's shared among the steps is unknown.", "A random 75 early fragments were searched again, about three times as hard and from another seed. In rev-vdW-DF2 that found a state over 0.1 eV lower (3% of a mean formation energy) in 6 of them, by at most 0.8 eV. The larger ones among them had had about 50 to 65 starts on PET-MAD, where later ones have 112."], "first_starts_that_became_something_else_on_PET-MAD": {"MoH(cyclo[CCHCHCHCH])* + H*": 2, "Mo(Cp)* + H*": 1, "MoH2(cyclo[CCHCHCHCH])*": 1, "Mo(CpH)*": 1}, "formation_energy_eV": {"reaction": "Mo(solid) + 5 CH4(g) → MoH(Cp)* + 7 H2(g)", "rev-vdW-DF2": 4.29, "r²SCAN+rVV10": 4.8, "optB88-vdW": 4.3, "RPBE": 6.0, "range": "1.71 eV, 35% of their mean size (0.51 eV without RPBE)", "signs": "agree"}, "in_rev-vdW-DF2": {"bonded": "Mo to 4 Mo; C to 1 Mo; H to 1 Mo", "bonds_to_the_slab_Å": {"Mo1–Mo(s)": [2.62, 2.69, 2.69, 2.85], "C2–Mo(s)": [2.51], "H12–Mo(s)": [1.85]}, "own_bonds_Å": {"Mo1–C2": 2.27, "Mo1–C4": 2.31, "C2–C4": 1.45, "Mo1–C6": 2.34, "C4–C6": 1.42, "Mo1–C8": 2.34, "C6–C8": 1.43, "Mo1–C10": 2.31, "C2–C10": 1.45, "C8–C10": 1.42, "Mo1–H12": 1.88}, "bader_charge_e": -0.26, "bader_charges_e": {"Mo1": 0.65, "C2": -0.26, "C4": -0.13, "C6": -0.13, "C8": -0.13, "C10": -0.13}, "work_function_eV": {"clean": 4.15, "with_it": 3.78}, "d_band_centre_of_the_bonded_atoms_when_clean_eV": -0.3, "largest_move_of_a_slab_atom_Å": 0.12, "wavenumbers_cm-1": "68 93 113 144 145 148 325 342 353 490 564 575 766 768 787 807 810 857 898 944 978 1025 1045 1082 1214 1263 1303 1339 1366 1386 1391 2724 3131 3141 3150 3154", "poses_and_their_eV_above_it_on_the_structures_mesh": [["Mo to 4 Mo; C to 1 Mo; H to 1 Mo", 0.0], ["Mo to 4 Mo; C to 1 Mo; H to 1 Mo", 0.02]], "structure_Å": "Mo1 0.00 0.00 1.47; C2 -1.51 -1.50 2.25; H3 -2.23 -2.21 1.78; C4 -1.88 -0.21 2.81; H5 -2.81 0.31 2.63; C6 -0.81 0.21 3.66; H7 -0.76 1.15 4.19; C8 0.19 -0.81 3.66; H9 1.14 -0.76 4.19; C10 -0.23 -1.87 2.81; H11 0.28 -2.81 2.64; H12 1.34 1.31 1.57; Mo(s) 1.38 1.37 -0.28; Mo(s) -1.61 -1.60 -0.25; Mo(s) 1.34 -1.61 -0.22; Mo(s) -1.60 1.35 -0.22"}, "run_times": ["a search for a fragment's poses with the learned potential PET-MAD (120 atoms): 937 s on 16 vCPUs (Intel Xeon).", "relaxations with a learned potential, and not DFT (120 atoms): 29 s on one shared H100.", "rev-vdW-DF2 relaxation of a slab, 3 runs (108 to 120 atoms): 56 to 470 s each on 16 vCPUs (AMD EPYC).", "rev-vdW-DF2 single point on a slab, with a search for lower electronic states, 3 runs (108 to 120 atoms): 31 to 1,487 s each on 16 vCPUs (AMD EPYC, Intel Xeon).", "r²SCAN+rVV10 single point on a slab, with a search for lower electronic states, 2 runs (108 to 120 atoms): 227 to 237 s each on 16 vCPUs (AMD EPYC).", "optB88-vdW single point on a slab, with a search for lower electronic states, 2 runs (108 to 120 atoms): 83 to 95 s each on 16 vCPUs (AMD EPYC, Intel Xeon).", "RPBE single point on a slab, with a search for lower electronic states, 2 runs (108 to 120 atoms): 58 to 122 s each on 16 vCPUs (AMD EPYC, Intel Xeon).", "rev-vdW-DF2 force constants of an adsorbate by finite differences in the DFT code, 2 runs (120 atoms): 770 to 2,760 s each on 16 vCPUs (AMD EPYC, Intel Xeon)."]}